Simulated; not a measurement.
{"formula": "LaIn2Ge", "space_group": "P4mm", "property": "optical response and colour of a metal", "method": {"name": "r²SCAN", "program": "dft", "known_error": "In our tests on 21 metals, its reflectance near 633 nm missed the measured one by 4 percentage points in the median, but by 19 to 28 in copper, TiN and AuAl₂, and in an earlier test by 38 in VN."}, "notes": ["The spectrum is that of independent particles, without local fields or spin–orbit coupling. The free electrons' damping isn't calculated, but taken as 0.1 eV. The transitions between bands are smeared by 0.1 eV, and their lifetimes, which would smooth peaks and dips, are left out.", "A reflectance is a flat surface's at normal incidence, and the colour is that of its mirror reflection in daylight. They and ε are means over polarisations. The film is free-standing and has that mean ε, and the sunlight is AM1.5G. The sphere is far smaller than the wavelength, and a value for a range is a mean over photon energy.", "r²SCAN misplaces the f levels of La, so the transitions from or to them are unreliable.", "The lowest plasmon is taken as the first energy at which ε₁ rises through zero with an ε₂ under 2, or under 5 if that zero is sharp. The strongest peak of energy loss can lie far higher. Over 8 eV ε₁ often grazes zero, so the plasmon can be many eV wide, and another zero could have counted. Its energy hasn't been tested against measurement."], "caution": "The crystal's structure or ground state is in some doubt; see the notes after the results.", "values": {"unscreened_plasma_energy_of_free_electrons_eV": 3.69, "least_unscreened_plasma_energy_over_polarisations_eV": 2.35, "polarisation_of_plasmon_and_onset": "across c", "lowest_plasmon_eV": 12.29, "interband_onset_eV": null, "reflectance_percent": {"450 nm": 57, "550 nm": 55, "633 nm": 57, "650 nm": 57}, "permittivity_at_633_nm": {"ε1": 4.1, "ε2": 27}, "interband_ε2": {"0.5 eV": 21, "0.75 eV": 27, "1 eV": 28, "1.25 eV": 28, "1.5 eV": 24, "2 eV": 26, "3 eV": 22, "5 eV": 7.1}, "colour_CIELAB": {"L*": 79, "a*": 1, "b*": -2, "C*": 2}, "sunlight_absorbed_by_an_opaque_piece_percent": 44, "daylight_through_a_10_nm_film_percent": 17, "width_of_hyperbolic_range_eV": 0.0, "absorption_of_a_small_sphere_in_water_um2_per_um3": {"400 to 700 nm": 10, "700 to 1350 nm": 4.1}, "mean_interband_ε2_from_800_to_2500_nm": 27}, "structure": {"cell": {"a": 4.333, "c": 5.593}, "sites": [["La", "1a", 0, 0, 0], ["In", "2c", 0.5, 0, 0.4766], ["Ge", "1b", 0.5, 0.5, 0.8412]], "relaxed_in": "r²SCAN", "starting_structure": "a guess, made by putting other elements into another crystal's structure, and relaxing or resizing it with learned potentials"}, "ground_state": {"method": "r²SCAN", "program": "dft", "energy_above_hull_meV_per_atom": 8, "magnetic_order": "none"}, "notes_on_the_results": {"notes": ["The free electrons' plasma energy is 3.69 eV (4.2 across c and 2.3 along c). The plasmon is given for light polarised across c, where the crystal conducts best. That polarisation's ε₁ first rises through zero at 0.67 eV, but with an ε₂ of 33 that is too damped to count as a plasmon. The lowest zero that is sharp, or has little loss, is the plasmon at 12.29 eV.", "Up to 8 eV, the mean ε₂ of the transitions between bands has local peaks of 31 at 0.9 eV and 29 at 1.8 eV. For light polarised across c, the ε₂ of the transitions between bands is already over 1 at 0.3 eV, the lowest energy that is looked at, so no onset is given. A clear window, in which it stays under 1 just above the plasmon, is looked for only where the plasmon lies under 5 eV.", "At 633 nm, depending on the polarisation, it reflects 59% across c and 53% along c, a contrast of 6 points.", "The absorption of a small sphere of it in water has no strong, clear peak between 0.5 and 5 eV, but rises to 57 μm² per μm³ by 5 eV. The sphere's plasmon needs ε₁ near −3.5 and a small ε₂.", "From 2.43 eV to 2.93 eV, ε₁ is negative for one polarisation and positive for another, and that is the widest of several such stretches. But to count as hyperbolic it has to be larger in size than ε₂ in both, and no such range is 0.05 eV wide. Within that stretch it comes nearest at 2.73 eV, where ε is −4.2 + 23i across c and 4.4 + 23i along c.", "The remaining notes are on the crystal's structure and ground state.", "Learned potentials relaxed some other structures of this formula and put them higher, and DFT didn't calculate them, so one may still be lower."]}, "run_times": {"this_property": ["r²SCAN single point with independent-particle optics (4 atoms, 588 k-points, 294-point k-mesh for the optics, 68 bands, k·p interpolation between the k-points): 38 s on 4 vCPUs (AMD EPYC)."]}}